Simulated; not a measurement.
{"series": "Ions by the loss of F from MF4(py), in the gas", "what_changes": "the central atom, M", "about": "These values are gathered from the members' own records, and the series may have further members that aren't given here. A pair of members is compared in the methods that have both. The methods disagree on it if two put it in opposite orders, each by more than any stated margin, and it's otherwise too close to tell if one is within that margin. Signs are counted likewise. A percentage is null where the mean size is within the margin. Agreement between methods doesn't show that they're right.", "quantities": [{"quantity": "the threshold at 0 K of dissociative attachment, with the electron on what is lost, in eV", "methods_and_checks": ["A threshold is the least energy that an electron has to bring for the parts at rest, with no barrier or resonance calculated, and a negative one means that the step gives out energy. Single points in PySCF, in a triple-zeta basis with diffuse functions (quadruple zeta for CCSD(T)), on ωB97X-D3(BJ) structures, with a shared spin–orbit shift and, unless the value is vertical, zero-point energy. A member may never have been made. Each ion has the lowest form that any start reached. Other isomers weren't searched for, and may lie lower. Thresholds of attachment aren't checked against measurements."], "members": [{"member": "e⁻ + TiF4(py) → TiF3(py) + F⁻", "ωB97M-V": 1.87, "PBE0-D3(BJ)": 1.97, "r²SCAN-D4": 2.34, "B2GP-PLYP-D3(BJ)": 1.99}, {"member": "e⁻ + ZrF4(py) → ZrF3(py) + F⁻", "ωB97M-V": 3.29, "PBE0-D3(BJ)": 3.04, "r²SCAN-D4": 3.06, "B2GP-PLYP-D3(BJ)": 3.33}, {"member": "e⁻ + HfF4(py) → HfF3(py) + F⁻", "ωB97M-V": 3.33, "PBE0-D3(BJ)": 3.12, "r²SCAN-D4": 3.17, "B2GP-PLYP-D3(BJ)": 3.41}, {"member": "e⁻ + SiF4(py) → SiF3(py) + F⁻", "ωB97M-V": 2.33, "PBE0-D3(BJ)": 2.23, "r²SCAN-D4": 2.3, "B2GP-PLYP-D3(BJ)": 2.41}, {"member": "e⁻ + GeF4(py) → GeF3(py) + F⁻", "ωB97M-V": 1.99, "PBE0-D3(BJ)": 1.97, "r²SCAN-D4": 2.02, "B2GP-PLYP-D3(BJ)": 2.06}, {"member": "e⁻ + SnF4(py) → SnF3(py) + F⁻", "ωB97M-V": 1.45, "PBE0-D3(BJ)": 1.42, "r²SCAN-D4": 1.49, "B2GP-PLYP-D3(BJ)": 1.43}], "agreement": {"margin": 0.05, "all methods": {"on_each_member's_sign": {"agree": 6, "disagree": 0}, "on_each_pair's_order": {"agree": 12, "disagree": 1, "too_close_to_tell": 2}}, "PBE0-D3(BJ) against ωB97M-V": {"on_each_member's_sign": {"agree": 6, "disagree": 0}, "on_each_pair's_order": {"agree": 13, "disagree": 0, "too_close_to_tell": 2}, "mean_difference": -0.085, "mean_absolute_difference_as_percent_of_the_mean_size": 5.0, "mean_absolute_difference_in_changes_between_members_as_percent_of_their_mean_size": 17.1}, "r²SCAN-D4 against ωB97M-V": {"on_each_member's_sign": {"agree": 6, "disagree": 0}, "on_each_pair's_order": {"agree": 12, "disagree": 1, "too_close_to_tell": 2}, "mean_difference": 0.02, "mean_absolute_difference_as_percent_of_the_mean_size": 6.7, "mean_absolute_difference_in_changes_between_members_as_percent_of_their_mean_size": 29.7}, "B2GP-PLYP-D3(BJ) against ωB97M-V": {"on_each_member's_sign": {"agree": 6, "disagree": 0}, "on_each_pair's_order": {"agree": 14, "disagree": 0, "too_close_to_tell": 1}, "mean_difference": 0.0617, "mean_absolute_difference_as_percent_of_the_mean_size": 2.9, "mean_absolute_difference_in_changes_between_members_as_percent_of_their_mean_size": 5.9}}}, {"quantity": "the threshold at 0 K of dissociative ionisation, in eV", "methods_and_checks": ["A threshold is the least energy that an electron has to bring for the parts at rest, with no barrier or resonance calculated, and a negative one means that the step gives out energy. Single points in PySCF, in a triple-zeta basis with diffuse functions (quadruple zeta for CCSD(T)), on ωB97X-D3(BJ) structures, with a shared spin–orbit shift and, unless the value is vertical, zero-point energy. A member may never have been made. Each ion has the lowest form that any start reached. Other isomers weren't searched for, and may lie lower. The check that follows covers only the members that are marked as within it. On 16 measured thresholds of dissociative ionisation (of halomethanes, three hydrides and three carbonyls), ωB97M-V is off by a mean of 0.25 eV (2.1%), which passes the limit of 3% that was set beforehand, as do its trends."], "members": [{"member": "e⁻ + TiF4(py) → TiF3(py)⁺ + F + 2 e⁻", "ωB97M-V": 11.94, "PBE0-D3(BJ)": 11.78, "r²SCAN-D4": 11.95, "B2GP-PLYP-D3(BJ)": 11.89}, {"member": "e⁻ + ZrF4(py) → ZrF3(py)⁺ + F + 2 e⁻", "ωB97M-V": 12.15, "PBE0-D3(BJ)": 11.95, "r²SCAN-D4": 12.11, "B2GP-PLYP-D3(BJ)": 12.11}, {"member": "e⁻ + HfF4(py) → HfF3(py)⁺ + F + 2 e⁻", "ωB97M-V": 12.21, "PBE0-D3(BJ)": 12.01, "r²SCAN-D4": 12.19, "B2GP-PLYP-D3(BJ)": 12.18}, {"member": "e⁻ + SiF4(py) → SiF3(py)⁺ + F + 2 e⁻", "ωB97M-V": 11.46, "PBE0-D3(BJ)": 11.31, "r²SCAN-D4": 11.47, "B2GP-PLYP-D3(BJ)": 11.39}, {"member": "e⁻ + GeF4(py) → GeF3(py)⁺ + F + 2 e⁻", "ωB97M-V": 11.43, "PBE0-D3(BJ)": 11.28, "r²SCAN-D4": 11.47, "B2GP-PLYP-D3(BJ)": 11.37}, {"member": "e⁻ + SnF4(py) → SnF3(py)⁺ + F + 2 e⁻", "ωB97M-V": 11.81, "PBE0-D3(BJ)": 11.65, "r²SCAN-D4": 11.87, "B2GP-PLYP-D3(BJ)": 11.76}], "agreement": {"margin": 0.05, "all methods": {"on_each_member's_sign": {"agree": 6, "disagree": 0}, "on_each_pair's_order": {"agree": 14, "disagree": 0, "too_close_to_tell": 1}}, "PBE0-D3(BJ) against ωB97M-V": {"on_each_member's_sign": {"agree": 6, "disagree": 0}, "on_each_pair's_order": {"agree": 14, "disagree": 0, "too_close_to_tell": 1}, "mean_difference": -0.17, "mean_absolute_difference_as_percent_of_the_mean_size": 1.4, "mean_absolute_difference_in_changes_between_members_as_percent_of_their_mean_size": 6.6}, "r²SCAN-D4 against ωB97M-V": {"on_each_member's_sign": {"agree": 6, "disagree": 0}, "on_each_pair's_order": {"agree": 14, "disagree": 0, "too_close_to_tell": 1}, "mean_difference": 0.01, "mean_absolute_difference_as_percent_of_the_mean_size": 0.3, "mean_absolute_difference_in_changes_between_members_as_percent_of_their_mean_size": 11.1}, "B2GP-PLYP-D3(BJ) against ωB97M-V": {"on_each_member's_sign": {"agree": 6, "disagree": 0}, "on_each_pair's_order": {"agree": 14, "disagree": 0, "too_close_to_tell": 1}, "mean_difference": -0.05, "mean_absolute_difference_as_percent_of_the_mean_size": 0.4, "mean_absolute_difference_in_changes_between_members_as_percent_of_their_mean_size": 4.3}}}, {"quantity": "the threshold at 0 K of dissociative attachment, with the electron on what remains, in eV", "methods_and_checks": ["A threshold is the least energy that an electron has to bring for the parts at rest, with no barrier or resonance calculated, and a negative one means that the step gives out energy. Single points in PySCF, in a triple-zeta basis with diffuse functions (quadruple zeta for CCSD(T)), on ωB97X-D3(BJ) structures, with a shared spin–orbit shift and, unless the value is vertical, zero-point energy. A member may never have been made. Each ion has the lowest form that any start reached. Other isomers weren't searched for, and may lie lower. Thresholds of attachment aren't checked against measurements."], "members": [{"member": "e⁻ + TiF4(py) → TiF3(py)⁻ + F", "note": "The singlet of TiF3(py)⁻ lies too close to its triplet to be sure of its spin.", "ωB97M-V": 4.2, "PBE0-D3(BJ)": 4.11, "r²SCAN-D4": 4.62, "B2GP-PLYP-D3(BJ)": 4.42}, {"member": "e⁻ + ZrF4(py) → ZrF3(py)⁻ (rearranged) + F", "note": "ZrF3(py)⁻ has 1 new Zr–C contact at a bonding distance (2.22 Å). So this value isn't comparable with an intact ion's.", "ωB97M-V": 4.95, "PBE0-D3(BJ)": 4.76, "r²SCAN-D4": 4.93, "B2GP-PLYP-D3(BJ)": 4.95}, {"member": "e⁻ + HfF4(py) → HfF3(py)⁻ (rearranged) + F", "note": "HfF3(py)⁻ has 1 new Hf–C contact at a bonding distance (2.23 Å). So this value isn't comparable with an intact ion's.", "ωB97M-V": 5.02, "PBE0-D3(BJ)": 4.87, "r²SCAN-D4": 5.05, "B2GP-PLYP-D3(BJ)": 5.08}, {"member": "e⁻ + SiF4(py) → SiF3(py)⁻ (as loosely held pieces) + F", "note": "SiF3(py)⁻ has 1 stretched or broken Si–N bond (6.50 Å). Without the long bond, its pieces are SiF3 (Hirshfeld charge -0.89) and C5H5N (Hirshfeld charge -0.11). So this value isn't comparable with an intact ion's.", "ωB97M-V": 4.46, "PBE0-D3(BJ)": 4.43, "r²SCAN-D4": 4.69, "B2GP-PLYP-D3(BJ)": 4.58}, {"member": "e⁻ + GeF4(py) → GeF3(py)⁻ (as loosely held pieces) + F", "note": "GeF3(py)⁻ has 1 stretched or broken Ge–N bond (6.53 Å). Without the long bond, its pieces are GeF3 (Hirshfeld charge -0.87) and C5H5N (Hirshfeld charge -0.13). So this value isn't comparable with an intact ion's.", "ωB97M-V": 1.72, "PBE0-D3(BJ)": 1.76, "r²SCAN-D4": 1.94, "B2GP-PLYP-D3(BJ)": 1.89}, {"member": "e⁻ + SnF4(py) → SnF3(py)⁻ (as loosely held pieces) + F", "note": "SnF3(py)⁻ has 1 stretched or broken Sn–N bond (6.88 Å). Without the long bond, its pieces are SnF3 (Hirshfeld charge -0.86) and C5H5N (Hirshfeld charge -0.14). So this value isn't comparable with an intact ion's.", "ωB97M-V": 1.19, "PBE0-D3(BJ)": 1.14, "r²SCAN-D4": 1.36, "B2GP-PLYP-D3(BJ)": 1.17}], "agreement": {"margin": 0.05, "all methods": {"on_each_member's_sign": {"agree": 6, "disagree": 0}, "on_each_pair's_order": {"agree": 15, "disagree": 0}}, "PBE0-D3(BJ) against ωB97M-V": {"on_each_member's_sign": {"agree": 6, "disagree": 0}, "on_each_pair's_order": {"agree": 15, "disagree": 0}, "mean_difference": -0.0783, "mean_absolute_difference_as_percent_of_the_mean_size": 2.6, "mean_absolute_difference_in_changes_between_members_as_percent_of_their_mean_size": 5.3}, "r²SCAN-D4 against ωB97M-V": {"on_each_member's_sign": {"agree": 6, "disagree": 0}, "on_each_pair's_order": {"agree": 15, "disagree": 0}, "mean_difference": 0.175, "mean_absolute_difference_as_percent_of_the_mean_size": 5.1, "mean_absolute_difference_in_changes_between_members_as_percent_of_their_mean_size": 9.8}, "B2GP-PLYP-D3(BJ) against ωB97M-V": {"on_each_member's_sign": {"agree": 6, "disagree": 0}, "on_each_pair's_order": {"agree": 15, "disagree": 0}, "mean_difference": 0.0917, "mean_absolute_difference_as_percent_of_the_mean_size": 2.7, "mean_absolute_difference_in_changes_between_members_as_percent_of_their_mean_size": 6.1}}}]}